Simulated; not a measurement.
{"formula": "Ba3SrAg", "space_group": "Cm", "property": "magnetic moments under pressure", "method": {"name": "r²SCAN, from cells of slightly less and more volume with the shape and atoms relaxed, at 0 K", "program": "dft", "known_error": "In our tests of r²SCAN on three strongly magnetic metals, the net moment's fall with pressure was within 12% of the measured one in two of them, but three times too small in YFe₂, and in 29 crystals whose d ln m/d ln V was 1 or more, another meta-GGA found no magnetic order in half, and typically differed by a factor of two in the rest."}, "notes": ["The remaining notes are on the crystal's structure and ground state.", "r²SCAN can give a metal moments that are too large, or that the real one lacks, and can choose the wrong order."], "caution": "Some of these results are doubtful; see the notes after them.", "values": {"log_moment_slope_with_log_volume": null, "hydrostatic_bulk_modulus_GPa": null}, "structure": {"cell": {"a": 15.148, "b": 4.666, "c": 15.385, "beta": 110.03}, "sites": [["Ba", "2a", 0, 0, 0], ["Ba", "2a", 0.0167, 0, 0.3778], ["Ba", "2a", 0.2182, 0, 0.8578], ["Ba", "2a", 0.3359, 0, 0.14], ["Ba", "2a", 0.667, 0, 0.2424], ["Ba", "2a", 0.6813, 0, 0.6097], ["Sr", "2a", 0.3478, 0, 0.4776], ["Sr", "2a", 0.4625, 0, 0.7507], ["Ag", "2a", 0.0059, 0, 0.6128], ["Ag", "2a", 0.6686, 0, 0.9998]], "relaxed_in": "r²SCAN", "starting_structure": "a calculated one from the Alexandria database"}, "ground_state": {"method": "r²SCAN", "program": "dft", "energy_above_hull_meV_per_atom": 16, "magnetic_order": "ferromagnetic"}, "notes_on_the_results": {"notes": ["Under pressure the cell's shape doesn't follow smoothly, so the numbers that follow may be far off, and don't count as results. With 2% less and more volume (steps of 0.02 in ln V), and the shape and atoms relaxed, in the same magnetic order, the pressure changes by +0.23 and −0.19 GPa, which is a bulk modulus of 10.4 GPa. Each 1% of volume changes a by 0.29%, b by 0.08% and c by 0.59%, and the angles too. The integral of the spin density's size, which is 0.41 μB per atom, changes by −0.21% when squeezed and by +1.77% when stretched. Those make no single slope, as where the spin state changes. The squeezed side alone gives a d ln m/d ln V of 0.11 and the stretched side 0.89, and neither counts as a result."]}, "run_times": {"this_property": ["r²SCAN relaxation in a fixed cell, 9 runs (10 atoms, 225 k-points, spin-polarised): from 3.0 min (1 step) to 9.3 min (5 steps) on 16 vCPUs, summing to 53 min."]}}